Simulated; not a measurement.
{"formula": "Zr2CuGa3", "space_group": "Fmmm", "property": "optical response and colour of a metal", "method": {"name": "r²SCAN", "program": "dft", "known_error": "In our tests on 21 metals, its reflectance near 633 nm missed the measured one by 4 percentage points in the median, but by 19 to 28 in copper, TiN and AuAl₂, and in an earlier test by 38 in VN."}, "notes": ["The spectrum is that of independent particles, without local fields or spin–orbit coupling. The free electrons' damping isn't calculated, but taken as 0.1 eV. The transitions between bands are smeared by 0.1 eV, and their lifetimes, which would smooth peaks and dips, are left out.", "A reflectance is a flat surface's at normal incidence, and the colour is that of its mirror reflection in daylight. They and ε are means over polarisations. The film is free-standing and has that mean ε, and the sunlight is AM1.5G. The sphere is far smaller than the wavelength, and a value for a range is a mean over photon energy. The dip is the lowest clear local minimum from 390 to 750 nm, and its place is only rough.", "The lowest plasmon is taken as the first energy at which ε₁ rises through zero with an ε₂ under 2, or under 5 if that zero is sharp. The strongest peak of energy loss can lie far higher. Over 8 eV ε₁ often grazes zero, so the plasmon can be many eV wide, and another zero could have counted. Its energy hasn't been tested against measurement."], "structure": {"cell": {"a": 6.569, "b": 8.435, "c": 14.625}, "sites": [["Zr", "8f", 0.25, 0.25, 0.25], ["Zr", "8g", 0.2494, 0, 0], ["Cu", "8i", 0, 0, 0.3335], ["Ga", "8i", 0, 0, 0.1701], ["Ga", "16m", 0, 0.2449, 0.415]], "relaxed_in": "r²SCAN", "starting_structure": "a calculated one from the Alexandria database"}, "values": {"unscreened_plasma_energy_of_free_electrons_eV": 3.36, "least_unscreened_plasma_energy_over_polarisations_eV": 2.64, "polarisation_of_plasmon_and_onset": "along a", "lowest_plasmon_eV": 15.77, "interband_onset_eV": null, "reflectance_percent": {"450 nm": 44, "550 nm": 48, "633 nm": 50, "650 nm": 50}, "permittivity_at_633_nm": {"ε1": 5.2, "ε2": 19}, "dip_in_reflectance": {"wavelength_nm": 460, "reflectance_percent": 44}, "interband_ε2": {"0.5 eV": 28, "0.75 eV": 27, "1 eV": 27, "1.25 eV": 25, "1.5 eV": 23, "2 eV": 18, "3 eV": 16, "5 eV": 12}, "colour_CIELAB": {"L*": 75, "a*": 1, "b*": 3, "C*": 4}, "sunlight_absorbed_by_an_opaque_piece_percent": 48, "daylight_through_a_10_nm_film_percent": 26, "width_of_hyperbolic_range_eV": 0.0, "absorption_of_a_small_sphere_in_water_um2_per_um3": {"400 to 700 nm": 12, "700 to 1350 nm": 5.0}, "mean_interband_ε2_from_800_to_2500_nm": 26}, "ground_state": {"method": "r²SCAN", "program": "dft", "energy_above_hull_meV_per_atom": 20, "magnetic_order": "none"}, "notes_on_the_results": {"notes": ["The free electrons' plasma energy is 3.36 eV (4.5 along a, 2.7 along b and 2.6 along c). The plasmon is given for light polarised along a, where the crystal conducts best. That polarisation's ε₁ first rises through zero at 0.97 eV, but with an ε₂ of 24 that is too damped to count as a plasmon. The lowest zero that is sharp, or has little loss, is the plasmon at 15.77 eV.", "For light polarised along a, the ε₂ of the transitions between bands is already over 1 at 0.3 eV, the lowest energy that is looked at, so no onset is given. A clear window, in which it stays under 1 just above the plasmon, is looked for only where the plasmon lies under 5 eV.", "At 633 nm, by axis, ε is −1.2 + 19i along a, 8.1 + 18i along b and 8.5 + 18i along c. Depending on the polarisation, it reflects 54% along a, 48% along b and 47% along c, a contrast of 8 points by the unrounded values.", "The absorption of a small sphere of it in water has no strong, clear peak between 0.5 and 5 eV, but rises to 45 μm² per μm³ by 5 eV. The sphere's plasmon needs ε₁ near −3.5 and a small ε₂.", "From 1.58 eV to 2.28 eV, ε₁ is negative for one polarisation and positive for another, and that is the widest of several such stretches. But to count as hyperbolic it has to be larger in size than ε₂ in both, and no such range is 0.05 eV wide. Within that stretch it comes nearest at 1.72 eV, where ε is −2.8 + 24i along a, 8.6 + 20i along b and 8.6 + 19i along c.", "The remaining notes are on the crystal's structure and ground state.", "The crystal lies 20 meV per atom above another structure of this formula, one from the Materials Project in space group Cm."]}, "run_times": {"this_property": ["r²SCAN single point with independent-particle optics (12 atoms, 297 k-points, 165 bands, k·p interpolation between the k-points): 3.3 min on 4 vCPUs (Intel Xeon)."]}}